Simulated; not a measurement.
{"formula": "ZnMnF4", "space_group": "Pnc2", "property": "infrared spectrum", "method": {"name": "r²SCAN+U (U = 1.7 eV on Mn), from the harmonic vibrations at Γ and the Born charges, with those charges from Berry phases, and with the electronic permittivity in HSE06", "program": "dft", "known_error": "In our tests of r²SCAN on 200 measured infrared and Raman lines of 41 crystals, half of the frequencies were within 1.6% and nine in ten within 7%, soft ones worst, but no intensity was compared with a measurement; none of those tests was on a magnet."}, "notes": ["In our tests HSE06's electronic permittivity was 5% below the measured one in MnO, and 7 to 25% below PBEsol+U's in four oxides.", "By symmetry, the optical modes are 8A2, seen in Raman spectra alone; and 7A1 + 9B1 + 9B2, seen in both Raman and infrared spectra.", "Only a few kinds of bond are examined in naming a mode's motion, so it may also stretch others.", "The lines are at their harmonic, transverse frequencies. Stability away from Γ wasn't calculated. Intensities are areas, averaged over directions and for a mole of the formula as it's written. A relative one has the largest as 100, and is null where symmetry forbids the line. Brackets give the direction of the field that is absorbed. Only the main shares of the kinetic energy are given.", "The remaining notes are on the crystal's structure and ground state.", "In our tests on five chlorides and bromides, the gap in r²SCAN with a U was up to 1.5 eV too narrow. We have tested no fluoride, whose gap may be several eV too narrow.", "r²SCAN+U can choose the wrong magnetic order, or give one to a crystal that really has none."], "caution": "Some of these results are doubtful; see the notes after them.", "values": {"infrared_active_lines": 25, "strongest_line_cm-1": 331, "its_intensity_km_per_mol": 294, "total_intensity_km_per_mol": 1430, "highest_polar_longitudinal_frequency_cm-1": 513, "lines": [{"frequency_cm-1": 101, "symmetry": "B1 (∥ a)", "relative_intensity": 8, "raman_active": true, "kinetic_energy": "F 85%"}, {"frequency_cm-1": 109, "symmetry": "A1 (∥ c)", "relative_intensity": 0, "raman_active": true, "kinetic_energy": "Mn 37%, Zn 37%, F 26%"}, {"frequency_cm-1": 111, "symmetry": "B1 (∥ a)", "relative_intensity": 3, "raman_active": true, "kinetic_energy": "F 85%"}, {"frequency_cm-1": 130, "symmetry": "B2 (∥ b)", "relative_intensity": 27, "raman_active": true, "kinetic_energy": "F 68%, Mn 30%"}, {"frequency_cm-1": 133, "symmetry": "B1 (∥ a)", "relative_intensity": 1, "raman_active": true, "kinetic_energy": "Zn 45%, Mn 34%, F 20%"}, {"frequency_cm-1": 145, "symmetry": "B2 (∥ b)", "relative_intensity": 3, "raman_active": true, "kinetic_energy": "Zn 56%, Mn 31%"}, {"frequency_cm-1": 167, "symmetry": "B2 (∥ b)", "relative_intensity": 9, "raman_active": true, "kinetic_energy": "Mn 59%, F 29%"}, {"frequency_cm-1": 171, "symmetry": "B2 (∥ b)", "relative_intensity": 0, "raman_active": true, "kinetic_energy": "Zn 67%, F 22%"}, {"frequency_cm-1": 174, "symmetry": "A2", "relative_intensity": null, "raman_active": true, "kinetic_energy": "F 50%, Zn 40%"}, {"frequency_cm-1": 174, "symmetry": "A1 (∥ c)", "relative_intensity": 13, "raman_active": true, "kinetic_energy": "F 86%"}, {"frequency_cm-1": 180, "symmetry": "A1 (∥ c)", "relative_intensity": 39, "raman_active": true, "kinetic_energy": "F 79%, Zn 20%"}, {"frequency_cm-1": 192, "symmetry": "B2 (∥ b)", "relative_intensity": 0, "raman_active": true, "kinetic_energy": "F 94%"}, {"frequency_cm-1": 198, "symmetry": "A2", "relative_intensity": null, "raman_active": true, "kinetic_energy": "F 65%, Zn 32%"}, {"frequency_cm-1": 211, "symmetry": "A2", "relative_intensity": null, "raman_active": true, "kinetic_energy": "F 59%, Mn 40%"}, {"frequency_cm-1": 217, "symmetry": "B1 (∥ a)", "relative_intensity": 32, "raman_active": true, "kinetic_energy": "F 84%", "motion": "stretches Zn–F"}, {"frequency_cm-1": 234, "symmetry": "A1 (∥ c)", "relative_intensity": 0, "raman_active": true, "kinetic_energy": "F 98%"}, {"frequency_cm-1": 257, "symmetry": "A2", "relative_intensity": null, "raman_active": true, "kinetic_energy": "F 63%, Mn 28%"}, {"frequency_cm-1": 270, "symmetry": "B1 (∥ a)", "relative_intensity": 1, "raman_active": true, "kinetic_energy": "Zn 44%, Mn 42%"}, {"frequency_cm-1": 280, "symmetry": "B1 (∥ a)", "relative_intensity": 6, "raman_active": true, "kinetic_energy": "F 96%", "motion": "stretches Mn–F"}, {"frequency_cm-1": 294, "symmetry": "B2 (∥ b)", "relative_intensity": 17, "raman_active": true, "kinetic_energy": "F 82%, Mn 18%", "motion": "stretches Mn–F"}, {"frequency_cm-1": 294, "symmetry": "A2", "relative_intensity": null, "raman_active": true, "kinetic_energy": "F 76%, Zn 15%"}, {"frequency_cm-1": 299, "symmetry": "B1 (∥ a)", "relative_intensity": 3, "raman_active": true, "kinetic_energy": "Mn 57%, Zn 34%"}, {"frequency_cm-1": 319, "symmetry": "A1 (∥ c)", "relative_intensity": 99, "raman_active": true, "kinetic_energy": "F 82%", "motion": "stretches Zn–F and Mn–F"}, {"frequency_cm-1": 330, "symmetry": "A2", "relative_intensity": null, "raman_active": true, "kinetic_energy": "F 90%", "motion": "stretches Mn–F and Zn–F"}, {"frequency_cm-1": 331, "symmetry": "B1 (∥ a)", "relative_intensity": 100, "raman_active": true, "kinetic_energy": "F 78%, Zn 17%", "motion": "stretches Zn–F and Mn–F"}, {"frequency_cm-1": 332, "symmetry": "B2 (∥ b)", "relative_intensity": 7, "raman_active": true, "kinetic_energy": "F 80%, Zn 17%", "motion": "stretches Zn–F"}, {"frequency_cm-1": 370, "symmetry": "B2 (∥ b)", "relative_intensity": 89, "raman_active": true, "kinetic_energy": "F 86%", "motion": "stretches Zn–F"}, {"frequency_cm-1": 403, "symmetry": "A1 (∥ c)", "relative_intensity": 0, "raman_active": true, "kinetic_energy": "F 91%", "motion": "stretches Mn–F and Zn–F"}, {"frequency_cm-1": 407, "symmetry": "A2", "relative_intensity": null, "raman_active": true, "kinetic_energy": "F 98%", "motion": "stretches Mn–F and Zn–F"}, {"frequency_cm-1": 411, "symmetry": "B1 (∥ a)", "relative_intensity": 13, "raman_active": true, "kinetic_energy": "F 89%", "motion": "stretches Mn–F and Zn–F"}, {"frequency_cm-1": 428, "symmetry": "A1 (∥ c)", "relative_intensity": 6, "raman_active": true, "kinetic_energy": "F 99%", "motion": "stretches Mn–F and Zn–F"}, {"frequency_cm-1": 440, "symmetry": "B2 (∥ b)", "relative_intensity": 8, "raman_active": true, "kinetic_energy": "F 88%", "motion": "stretches Mn–F and Zn–F"}, {"frequency_cm-1": 491, "symmetry": "A2", "relative_intensity": null, "raman_active": true, "kinetic_energy": "F 98%", "motion": "stretches Zn–F and Mn–F"}]}, "structure": {"cell": {"a": 5.258, "b": 4.83, "c": 5.726}, "sites": [["Zn", "2a", 0, 0, 0], ["Mn", "2b", 0.5, 0, 0.3369], ["F", "4c", 0.1631, 0.2385, 0.2721], ["F", "4c", 0.3202, 0.7184, 0.5535]], "relaxed_in": "r²SCAN+U (U = 1.7 eV on Mn)", "starting_structure": "a calculated one from the Alexandria database"}, "ground_state": {"method": "r²SCAN+U", "program": "dft", "energy_above_hull_meV_per_atom": 5, "magnetic_order": "antiferromagnetic"}, "notes_on_the_results": {"notes": ["The second strongest line, at 319 cm⁻¹, is 99% as strong as the strongest, so a small error could make them change places.", "The Born charges, as means over directions and each element's atoms, are 2.30 for Zn, 2.35 for Mn and −1.16 for F. A line's dipole needn't follow from the mean Born charges, since their principal values run from −1.54 to −0.72 for F."]}, "run_times": {"this_property": ["r²SCAN+U finite-difference Γ-point phonons with their ground state (12 atoms, 72 k-points, spin-polarised): 2.9 min on 16 vCPUs (Intel Xeon).", "r²SCAN+U single point with Berry-phase polarisation (12 atoms, 100 k-points, spin-polarised): 21 s on 4 vCPUs (AMD EPYC).", "r²SCAN+U single point with Berry-phase polarisation, 18 runs (12 atoms, 100 k-points, spin-polarised): 7 to 16 s each on 16 vCPUs, summing to 3.4 min.", "HSE06 single point (12 atoms, 3×3×3 k-mesh, spin-polarised): 28 s on 16 vCPUs (Intel Xeon).", "HSE06 DFPT permittivity and Born charges with their ground state (12 atoms, 3×3×3 k-mesh, further k-points of its own for the field's response, spin-polarised): 3.9 min on 16 vCPUs (Intel Xeon).", "Together these used 2.9 vCPU-hours."]}}